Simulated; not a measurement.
{"formula": "La3SnO3", "space_group": "C2/m", "property": "surface energy and work function", "of": {"face": "(1 0 0)", "termination": "O, with Sn at 0.62 Å beneath it as cut"}, "method": {"name": "r²SCAN on a slab", "program": "dft", "known_error": "In our r²SCAN tests on four faces of Fe and Ni, work functions were 0.25 to 1.0 eV too low, and Fe's mean surface energy matched measurement; other magnets' are untested."}, "notes": ["The slab was started in the crystal's magnetic order, and no other was tried at the face.", "The surface stress is rough: in our test on one face of a metal, it went from 0.8 to 1.9 N/m with the mesh and the thickness.", "The cut breaks 7.9 La–Sn (3.58 Å) and 3.9 La–O (2.37 Å) bonds per nm², for the two new faces together.", "The slab is bare and stoichiometric. A learned potential (PET-OMat) chose its cut and starting positions, from which r²SCAN relaxed it, with its middle held. A reconstruction may have been missed, and no other thickness was tried.", "The values leave out spin–orbit coupling.", "The remaining notes are on the crystal's structure and ground state.", "Without a U, r²SCAN can turn an insulating oxide or halide with moments into a metal."], "caution": "The crystal's structure or ground state is in some doubt; see the notes after the results.", "structure": {"cell": {"a": 14.473, "b": 4.007, "c": 12.635, "beta": 120.36}, "sites": [["La", "4i", 0.1264, 0, 0.3985], ["La", "4i", 0.1228, 0, 0.9389], ["La", "4i", 0.3444, 0, 0.2962], ["Sn", "4i", 0.3874, 0, 0.8309], ["O", "4i", 0.0628, 0, 0.6925], ["O", "4i", 0.3084, 0, 0.0939], ["O", "4i", 0.3336, 0, 0.4858]], "relaxed_in": "r²SCAN", "starting_structure": "a guess, made by putting other elements into another crystal's structure, and relaxing or resizing it with learned potentials", "slab": {"atoms": 28, "thickness_A": 12.5, "surface_cell": {"a": 4.01, "b": 12.63, "gamma": 90.0}}}, "values": {"surface_energy_J_per_m2": 0.65, "work_function_eV": 3.12, "tensile_surface_stress_averaged_over_directions_N_per_m": 0.6, "outer_atoms_move_out_from_slab_middle_A": {"O": -0.21}}, "ground_state": {"method": "r²SCAN", "program": "dft", "energy_above_hull_meV_per_atom": 0, "magnetic_order": "ferromagnetic", "kind_of_order_is_decided_in_this_method": false}, "notes_on_the_results": {"notes": ["The remaining notes are on the crystal's structure and ground state.", "The magnetic order is undecided, since a rougher run with opposed spins, which are slight within the atomic spheres, ended near or below parallel spins and wasn't followed up. DFT often gives a metal weak moments that the real one lacks, so this one's may not be real."]}, "run_times": {"this_property": ["The learned potential PET-OMat, first guess at the structure, which DFT may not use (14 atoms): 9 s on 4 vCPUs (AMD EPYC).", "The learned potential PET-OMat, screening and relaxations of candidate slabs, 3 runs (at most 96 atoms): from 42 s (1 face) to 5.8 min (16 faces) on 16 vCPUs, summing to 7.2 min.", "r²SCAN relaxation in a fixed cell, 5 runs (spin-polarised, cell with vacuum): from 78 s (28 atoms, 27 k-points, 5 steps) to 13 min (84 atoms, 9 k-points, 9 steps) on 16 vCPUs (AMD EPYC), summing to 30 min.", "r²SCAN single point, 8 runs: from 89 s (14 atoms, 660 k-points) to 3.5 min (14 atoms, 660 k-points, spin-polarised) on 16 vCPUs (AMD EPYC), summing to 19 min.", "r²SCAN single point with band energies (84 atoms, 20 k-points, bands at 14 k-points, cell with vacuum): 3.8 min on 16 vCPUs (AMD EPYC).", "Together these used 16 vCPU-hours.", "These runs were for 4 cuts of its faces together."]}}